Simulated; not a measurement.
{"formula": "PbPtBr6", "space_group": "C2/c", "property": "effective masses", "method": {"name": "r²SCAN+rVV10 without spin–orbit coupling or phonons, as the bare bands' conductivity masses, averaged over each edge's carriers at 300 K", "program": "The DFT code and BoltzTraP2 26.3.1", "known_error": "We have no test on bands as narrow as its holes', whose masses depend strongly on the functional, and whose real carriers often hop as small polarons, while in our tests the electrons' masses of 12 semiconductors were 8% off HSE06's."}, "notes": ["A carrier's mass is the harmonic mean over directions.", "The distance to the next band is the least at one k-point, among the states within 0.1 eV of the edge.", "Spin–orbit coupling on its heavy atoms can change the masses markedly.", "Coordinates of k are in the reciprocal axes of the conventional cell.", "The remaining notes are on the crystal's structure and ground state.", "In our tests on compounds of Rh, Ir, Pd, Pt or Au with oxygen or a halogen, the gap in r²SCAN+rVV10 was typically 30 to 50% narrower than HSE06's, which may itself be too wide.", "With spin–orbit coupling a gap in r²SCAN+rVV10 is usually too narrow, so it needn't be nearer the real one than the gap without."], "caution": "Some of these results are doubtful; see the notes after them.", "structure": {"cell": {"a": 9.755, "b": 9.162, "c": 10.608, "beta": 88.06}, "sites": [["Pb", "4e", 0, 0.0713, 0.25], ["Pt", "4c", 0.25, 0.25, 0], ["Br", "8f", 0.0109, 0.3162, 0.0642], ["Br", "8f", 0.1988, 0.2798, 0.7738], ["Br", "8f", 0.1866, 0.0115, 0.4974]], "relaxed_in": "r²SCAN+rVV10", "starting_structure": "a calculated one from the Alexandria database"}, "values": {"electron_mass_mₑ": 1.4, "electron_masses_by_direction_mₑ": {"along b": 1.1, "at 5° from the normal to the ab plane": 1.1, "at 5° from a": 3.8}, "electron_density_of_states_mass_mₑ": 2.2, "effective_density_of_conduction_states_at_300_K_per_cm3": 8e+19, "conduction_bottom_at": "Γ", "distance_to_the_next_conduction_band_eV": 0.02, "hole_mass_mₑ": 5.0, "hole_masses_by_direction_mₑ": {"at 4° from [10−1]": 3.5, "along b": 5.5, "along [101]": 7.5}, "hole_density_of_states_mass_mₑ": 9.4, "effective_density_of_valence_states_at_300_K_per_cm3": 7.3e+20, "valence_top_at": "near k = (0.83, 0.17, −0.33)", "distance_to_the_next_valence_band_eV": 0.0}, "ground_state": {"method": "r²SCAN+rVV10", "program": "dft", "energy_above_hull_meV_per_atom": 7, "magnetic_order": "none"}, "notes_on_the_results": {"notes": ["HSE06 puts the conduction bottom at zone-boundary point k = (1, 0, 0), so the electrons' masses may differ from these.", "HSE06 puts the valence top at zone-boundary point k = (1, 0, 0), so the holes' masses may differ from these.", "The remaining notes are on the crystal's structure and ground state.", "The crystal's relaxation moved far from the starting structure.", "The crystal lies 7 meV per atom above another structure of this formula, one from our own calculations in space group P4_2/m."]}, "run_times": {"this_property": ["r²SCAN+rVV10 single point with band energies, 6 runs (16 atoms, 24 k-points): from 8 s (bands at 34 k-points) to 42 s (bands at 320 k-points) on 16 vCPUs (Intel Xeon), summing to 2.6 min.", "r²SCAN+rVV10 single point with band energies (16 atoms, 24 k-points, bands at 1 k-point): 14 s on 4 vCPUs (Intel Xeon).", "BoltzTraP2, band interpolation and Boltzmann transport (16 atoms, 13 bands, 548 irreducible k-points): 14 s on 4 vCPUs (AMD EPYC).", "Together these used 44 vCPU-minutes."]}}